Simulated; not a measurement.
{"formula": "Tl2BaSn2Se4", "space_group": "C2/m", "property": "orbital make-up of the electronic states", "method": {"name": "r²SCAN+rVV10, with Löwdin's projections of the states", "program": "our DFT code", "known_error": "In our tests on 61 crystals, our DFT code and VASP agreed within 0.05 eV on a centre and 1 point on a share nine times in ten, but another choice of orbitals often changes a share by 10 to 60% of itself, and typically moves a centre by 0.1 eV, or by 0.3 for an early metal's d and 0.7 for a metal's p."}, "notes": ["Our DFT code projects the states on free atoms' orbitals, made orthogonal by Löwdin's method, and our own script averages over energy, so counts and shares are approximate.", "A shell's centre is the mean energy of the middle 80% of its filled states, over all its element's atoms, and its marks are the means around their 10% and 90% points. Its count includes its share of the bonds, so a formally empty shell has one too.", "Energies are from the valence-band top, and states are counted down to −17 eV. A shell may have gaps between its marks, so its centre is a mean and needn't be a level. Weight in a distant band can pull a mark far out, and the centre too.", "The shares of the highest filled and the lowest empty state are means over any states that are degenerate with them. Those within 0.3 eV can differ, since a flatter band nearby can outweigh that state.", "The rest of the states lies in shells that aren't named, such as most elements' outer s, or in no orbital, as between the atoms. Most metals' empty p shells aren't projected on, so their neighbours' counts and shares take in part of that weight.", "The empty d shell of Ba is projected on for the shares, and not for the counts.", "The d shell of Ba is wide enough to take in part of the neighbours' states, so its weight in the filled states can be too high.", "These states are calculated without spin–orbit coupling, which would split Ba 5p, Se 4p, Sn 5p and Tl 6p.", "The remaining notes are on the crystal's structure and ground state.", "Without spin–orbit coupling, a narrow gap in r²SCAN+rVV10 of a compound of Sb, Te, Hg or Tl can be too wide as well as too narrow.", "With spin–orbit coupling a gap in r²SCAN+rVV10 is usually too narrow, so it needn't be nearer the real one than the gap without."], "structure": {"cell": {"a": 18.394, "b": 4.2, "c": 8.328, "beta": 119.29}, "sites": [["Tl", "4i", 0.108, 0, 0.5589], ["Ba", "2a", 0, 0, 0], ["Sn", "4i", 0.2929, 0, 0.9201], ["Se", "4i", 0.1967, 0, 0.2799], ["Se", "4i", 0.4431, 0, 0.218]], "relaxed_in": "r²SCAN+rVV10", "starting_structure": "a calculated one from the Alexandria database"}, "values": {"filled_shells": {"Tl 6s": {"electrons_per_atom": 1.9, "centre_eV": -5.58, "lower_mark_eV": -7.3, "upper_mark_eV": -2.1}, "Tl 6p": {"electrons_per_atom": 1.0, "centre_eV": null, "lower_mark_eV": null, "upper_mark_eV": -1.7}, "Ba 5p": {"electrons_per_atom": 6.0, "centre_eV": -13.52, "lower_mark_eV": -14.3, "upper_mark_eV": -12.6}, "Sn 5s": {"electrons_per_atom": 1.6, "centre_eV": -6.85, "lower_mark_eV": -10.7, "upper_mark_eV": -1.4}, "Sn 5p": {"electrons_per_atom": 2.1, "centre_eV": null, "lower_mark_eV": null, "upper_mark_eV": -1.6}, "Se 4p": {"electrons_per_atom": 4.7, "centre_eV": -2.75, "lower_mark_eV": -5.5, "upper_mark_eV": -1.5}}, "shares_within_0.3_eV_of_the_valence_band_top_percent": {"Se 4p": 48, "Sn 5s": 22, "Sn 5p": 11, "Tl 6s": 6, "Tl 6p": 5, "Ba 5d": 3, "the rest": 5}, "shares_within_0.3_eV_of_the_conduction_band_bottom_percent": {"Tl 6p": 46, "Sn 5p": 21, "Se 4p": 11, "Sn 5s": 7, "Ba 5d": 5, "Tl 6s": 1, "the rest": 10}, "shares_of_the_highest_filled_state_percent": {"Se 4p": 49, "Sn 5s": 25, "Sn 5p": 8, "Tl 6s": 7, "Ba 5d": 4, "Tl 6p": 2, "the rest": 4}, "shares_of_the_lowest_empty_state_percent": {"Tl 6p": 50, "Sn 5p": 18, "Ba 5d": 7, "Se 4p": 7, "Sn 5s": 7, "Tl 6s": 1, "the rest": 10}}, "ground_state": {"method": "r²SCAN+rVV10", "program": "our DFT code", "energy_above_hull_meV_per_atom": 61, "magnetic_order": "none"}, "notes_on_the_results": {"notes": ["Part of Tl 6p lies far down, among the s bands, which pull its lower mark down to −13.2 eV, and can pull its centre too, which comes out at −4.65 eV, so neither is given as a value.", "Part of Sn 5p lies far down, among the s bands, which pull its lower mark down to −11.8 eV, and can pull its centre too, which comes out at −4.31 eV, so neither is given as a value.", "The highest energy at which Ba 5p holds most of the states is −13.40 eV, with no empty range between that and the next filled states."]}, "run_times": {"this_property": ["Our DFT code, r²SCAN+rVV10 single point with density of states, 2 runs (9 atoms, 196 k-points, 1,568-point k-mesh for the density of states): 1.7 to 2.0 min each on 16 vCPUs (Intel Xeon).", "Of these, the runs added for the analysis of the shells (methods run: r²SCAN+rVV10) used 31 vCPU-minutes.", "Of these, the runs added for the analysis of the band edges (methods run: r²SCAN+rVV10) used 27 vCPU-minutes.", "A calculation may also rest on runs that weren't added for it."]}}